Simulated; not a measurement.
{"step": "NH3* + Cl* → NH2* + HCl*", "face": "NiAl(110)", "about": "Part of a network of reactions for the thermal atomic layer deposition of NiAl on itself. The slab was cut from the crystal at rev-vdW-DF2's lattice (a = 2.881 Å), and is 6.2 Å thick, with its lowest 50% of atoms held and Al and Ni outermost. In rev-vdW-DF2 it had the lowest surface energy of 8 endings of 5 low-index faces that aren't polar, each in its smallest cell, at chemical potentials midway between those of the film's equilibria with its two neighbouring solids. In rev-vdW-DF2's tests of this slab with Cl, CO and an adatom, a finer k-mesh than the energies' moved an energy of adsorption by up to 0.02 eV (1.2%), a wider cell (where the site was the same) by 0.01 eV (1.1%), and more held layers by 0.04 eV (2.9%), where the percentages are of those energies' mean size.", "method": "Plane-wave PAW DFT in our DFT code. rev-vdW-DF2 made the structures and vibrations, from starts that learned potentials proposed, and r²SCAN+rVV10, optB88-vdW and RPBE are single points on those structures. optB88-vdW is close kin to rev-vdW-DF2, so their agreement shows little, and RPBE has no dispersion, so it binds large fragments too weakly. A star marks what is adsorbed. Each fragment is alone in its cell on a clean face, where a film that grows is crowded and rough. Energies are electronic, with no zero-point energy unless they say so. The slab is Al32Ni32, with its lowest 32 atoms held, in a cell of 0.94 nm² by 22.5 Å, with a dipole correction. Its k-mesh is 2×2 shifted for structures and 3×3 for energies, which are extrapolated from a Gaussian smearing of 0.2 eV. Each energy had a search for lower electronic states. rev-vdW-DF2's also tested for a magnet, and the other methods have spin only where it found one. Wavenumbers are with the slab held still, so by the reduced mass the stretch of a bond to one of its atoms is too low, by up to about half where that atom is much the lighter. Reactants and products are each at their lowest found, and apart, from runs that aren't among those timed here. Atoms count as bonded within 1.22 times the sum of their covalent radii plus 0.1 Å, and hollows of different stacking aren't told apart.", "search": "The learned potential PET-MAD began 18 scans and 40 guesses with the bonds half made, and refined the lowest, which it also tried at 24 other places. Another learned potential climbed from 32 copies of the lowest tops. DFT tried 4 of the lowest paths, and a lower one may exist. Moves between sites and conformers are taken to be faster than the step. One calculator jumped between all these structures, which is the likely cause of any warning on its trajectory's energy.", "known_errors": ["Against 15 barriers of small molecules on Ru, Rh, Ir and NiAl, derived from measurements (three are those of functionals that match molecular beams, one of them RPBE), the mean absolute error was 0.41 eV (46% of the mean size) in rev-vdW-DF2, 0.50 (55%) in r²SCAN+rVV10, 0.35 (39%) in optB88-vdW and 0.16 (18%) in RPBE. On average rev-vdW-DF2 put the 7 from the gas 0.56 eV (77%) too low, the 5 splittings on the surface 0.29 eV (31%) too low and the 3 recombinations 0.28 eV (22%) too high. In rev-vdW-DF2, 29 differences between them of over 0.2 eV (0.87 on average) were 58% off, and 86% had the right sign. So rev-vdW-DF2 missed our pass mark (0.2 eV and 25%, with differences under 50% off and 85% right in sign). RPBE met it. Trends between faces are barely tested. No measured case had a halogen, a precursor or a large ligand, or was on Mo or a silicide.", "A random 162 steps were searched again on PET-MAD alone, about three times as hard and from another seed. In rev-vdW-DF2 its top was over 0.1 eV lower (about 14% of a typical barrier) in 24, and that much higher in 11. Only 10 of the lower ones were converged saddles that lead to the products, and those were at most 0.5 eV lower.", "As a test of the program alone, VASP made r²SCAN+rVV10 single points on the same structures for 1099 steps of smaller fragments without spin. Its barriers differed from our DFT code's by a mean 0.004 eV (0.6% of their mean size), and by at most 0.03."], "outcome": "The top is a saddle that was converged on DFT's forces, with a negative curvature along its mode. DFT relaxations from its two sides gave the structures before and after it. Those could stop at 0.05 eV/Å, so either may be a shelf and no true minimum.", "top_above_the_reactants_eV": {"rev-vdW-DF2": 1.44, "r²SCAN+rVV10": 1.6, "optB88-vdW": 1.43, "RPBE": 1.43, "range": "0.17 eV, 12% of their mean size (0.17 eV without RPBE)"}, "reaction_energy_eV": {"rev-vdW-DF2": 1.24, "r²SCAN+rVV10": 1.47, "optB88-vdW": 1.17, "RPBE": 1.07, "range": "0.40 eV, 32% of their mean size (0.30 eV without RPBE)", "signs": "agree"}, "rates": {"about": "By transition-state theory, at kT/h over the highest in free energy of the top and the two sides, with no tunnelling, diffusion or count of equivalent paths. Where two fragments meet, a constant is per site, and is to be multiplied by both coverages. The adsorbate's atoms vibrate harmonically on a rigid slab, with imaginary modes and those under 50 cm⁻¹ raised to that, which understates the entropy of what is loosely bound.", "°C": [200, 300, 400], "forward": {"rev-vdW-DF2_zero_point_change_to_the_top_eV": -0.17, "rev-vdW-DF2_prefactor_over_the_top_at_300_°C_per_s": "6.8e+11", "log10_rate_constant_per_s": {"rev-vdW-DF2": [-1.7, 0.7, 2.3], "r²SCAN+rVV10": [-3.4, -0.7, 1.1], "optB88-vdW": [-1.6, 0.8, 2.4], "RPBE": [-1.6, 0.8, 2.4], "range": [1.8, 1.5, 1.3], "range_without_RPBE": [1.8, 1.5, 1.3]}}, "backward": {"rev-vdW-DF2_zero_point_change_to_the_top_eV": -0.01, "rev-vdW-DF2_prefactor_over_the_top_at_300_°C_per_s": "5.9e+11", "log10_rate_constant_per_s": {"rev-vdW-DF2": [9.8, 10.1, 10.3], "r²SCAN+rVV10": [10.6, 10.7, 10.9], "optB88-vdW": [9.2, 9.6, 9.9], "RPBE": [8.2, 8.8, 9.2], "range": [2.4, 1.9, 1.7], "range_without_RPBE": [1.4, 1.1, 1.0]}}}, "in_rev-vdW-DF2": {"apart": {"NH3*": "N to 1 Al", "Cl*": "Cl to 1 Al and 2 Ni", "HCl*": "no bond to the slab", "NH2*": "N to 2 Al"}, "along_the_path": {"before": {"eV_against_the_top_on_the_structures_mesh": -1.52, "parting_N1–H3_Å": 1.03, "forming_H3–Cl5_Å": 2.65, "bonded": "N to 1 Al; Cl to 1 Al and 1 Ni"}, "top": {"eV_against_the_top_on_the_structures_mesh": 0.0, "parting_N1–H3_Å": 1.6, "forming_H3–Cl5_Å": 1.44, "bonded": "N to 1 Al and 1 Ni; Cl to 1 Al"}, "after": {"eV_against_the_top_on_the_structures_mesh": -0.28, "parting_N1–H3_Å": 3.47, "forming_H3–Cl5_Å": 1.34, "bonded": "N to 1 Al and 1 Ni"}}, "at_the_top": {"bonds_to_the_slab_Å": {"N1–Al(s)": [2.01], "N1–Ni(s)": [2.22], "Cl5–Al(s)": [2.78]}, "own_bonds_Å": {"N1–H2": 1.03, "N1–H4": 1.03, "H3–Cl5": 1.44}, "bader_charge_e": -0.79, "bader_charges_e": {"N1": -1.36, "H2": 0.35, "H3": 0.37, "H4": 0.36, "Cl5": -0.52}, "work_function_eV": {"clean": 4.89, "with_it": 4.64}, "d_band_centre_of_the_bonded_atoms_when_clean_eV": -1.53, "largest_move_of_a_slab_atom_Å": 0.14, "wavenumbers_cm-1": "311i 44 73 167 188 264 519 617 681 925 1013 1217 1483 3271 3372", "structure_Å": "N1 0.00 0.00 1.69; H2 0.82 0.04 2.32; H3 -0.47 1.46 2.14; H4 -0.77 -0.44 2.21; Cl5 -0.91 2.70 2.73; Al(s) 0.45 -1.16 0.11; Ni(s) -0.36 1.21 -0.14; Al(s) -1.20 3.57 0.10"}}, "run_times": ["a search for a fragment's poses with the learned potential PET-MAD (68 atoms): 66 s on 16 vCPUs (AMD EPYC).", "a search for a step's saddles with the learned potential PET-MAD (69 atoms): 1,885 s on 16 vCPUs (AMD EPYC).", "rev-vdW-DF2 search for a saddle and its ends in our DFT code, with the learned potential PET-MAD choosing the steps, 2 runs (69 atoms): 453 to 517 s each on 16 vCPUs (AMD EPYC).", "rev-vdW-DF2 relaxation of a slab in our DFT code (64 atoms): 23 s on 16 vCPUs (AMD EPYC).", "rev-vdW-DF2 single point on a slab in our DFT code, with a search for lower electronic states, 3 runs (64 to 69 atoms): 11 to 210 s each on 16 vCPUs (AMD EPYC).", "r²SCAN+rVV10 single point on a slab in our DFT code, with a search for lower electronic states, 2 runs (64 to 69 atoms): 71 to 96 s each on 16 vCPUs (AMD EPYC).", "optB88-vdW single point on a slab in our DFT code, with a search for lower electronic states, 2 runs (64 to 69 atoms): 18 to 37 s each on 16 vCPUs (AMD EPYC).", "RPBE single point on a slab in our DFT code, with a search for lower electronic states, 2 runs (64 to 69 atoms): 17 to 32 s each on 16 vCPUs (AMD EPYC).", "searches for saddles and their ends with a learned potential, and not DFT (69 atoms): 21 s on one shared H100.", "rev-vdW-DF2 force constants of an adsorbate by finite differences in our DFT code (69 atoms): 425 s on 16 vCPUs (AMD EPYC)."]}